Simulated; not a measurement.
{"formula": "Hf2TiCu4Si4", "space_group": "Immm", "property": "optical response and colour of a metal", "method": {"name": "r²SCAN", "program": "dft", "known_error": "In our tests on 21 metals, its reflectance near 633 nm missed the measured one by 4 percentage points in the median, but by 19 to 28 in copper, TiN and AuAl₂, and in an earlier test by 38 in VN."}, "notes": ["The spectrum is that of independent particles, without local fields or spin–orbit coupling. The free electrons' damping isn't calculated, but taken as 0.1 eV. The transitions between bands are smeared by 0.1 eV, and their lifetimes, which would smooth peaks and dips, are left out.", "A reflectance is a flat surface's at normal incidence, and the colour is that of its mirror reflection in daylight. They and ε are means over polarisations. The film is free-standing and has that mean ε, and the sunlight is AM1.5G. The sphere is far smaller than the wavelength, and a value for a range is a mean over photon energy.", "r²SCAN puts the filled d bands of Cu too high, so any transitions from them begin too low, in a true metal by some tenths of an eV.", "The lowest plasmon is taken as the first energy at which ε₁ rises through zero with an ε₂ under 2, or under 5 if that zero is sharp. The strongest peak of energy loss can lie far higher. Over 8 eV ε₁ often grazes zero, so the plasmon can be many eV wide, and another zero could have counted. Its energy hasn't been tested against measurement."], "values": {"unscreened_plasma_energy_of_free_electrons_eV": 3.47, "least_unscreened_plasma_energy_over_polarisations_eV": 3.12, "polarisation_of_plasmon_and_onset": "along b", "lowest_plasmon_eV": 17.88, "interband_onset_eV": null, "reflectance_percent": {"450 nm": 52, "550 nm": 51, "633 nm": 50, "650 nm": 49}, "permittivity_at_633_nm": {"ε1": 11, "ε2": 22}, "interband_ε2": {"0.5 eV": 44, "0.75 eV": 21, "1 eV": 23, "1.25 eV": 21, "1.5 eV": 19, "2 eV": 22, "3 eV": 16, "5 eV": 11}, "colour_CIELAB": {"L*": 76, "a*": 1, "b*": 0, "C*": 1}, "sunlight_absorbed_by_an_opaque_piece_percent": 48, "daylight_through_a_10_nm_film_percent": 21, "width_of_hyperbolic_range_eV": 0.0, "absorption_of_a_small_sphere_in_water_um2_per_um3": {"400 to 700 nm": 11, "700 to 1350 nm": 5.2}, "mean_interband_ε2_from_800_to_2500_nm": 23}, "structure": {"cell": {"a": 3.892, "b": 6.258, "c": 12.853}, "sites": [["Hf", "4i", 0, 0, 0.3763], ["Ti", "2b", 0, 0.5, 0.5], ["Cu", "8l", 0, 0.1947, 0.1714], ["Si", "4g", 0, 0.3022, 0], ["Si", "4j", 0.5, 0, 0.2118]], "relaxed_in": "r²SCAN", "starting_structure": "a calculated one from the Open Quantum Materials Database"}, "ground_state": {"method": "r²SCAN", "program": "dft", "energy_above_hull_meV_per_atom": 23, "magnetic_order": "none"}, "notes_on_the_results": {"notes": ["The free electrons' plasma energy is 3.47 eV (3.3 along a, 3.9 along b and 3.1 along c). The plasmon is given for light polarised along b, where the crystal conducts best. That polarisation's ε₁ first rises through zero at 0.97 eV, but with an ε₂ of 22 that is too damped to count as a plasmon. The lowest zero that is sharp, or has little loss, is the plasmon at 17.88 eV.", "Up to 8 eV, the mean ε₂ of the transitions between bands has a local peak of 23 at 2.1 eV. For light polarised along b, the ε₂ of the transitions between bands is already over 1 at 0.3 eV, the lowest energy that is looked at, so no onset is given. A clear window, in which it stays under 1 just above the plasmon, is looked for only where the plasmon lies under 5 eV.", "At 633 nm, depending on the polarisation, it reflects 52% along a, 44% along b and 54% along c, a contrast of 9 points by the unrounded values.", "The absorption of a small sphere of it in water has no strong, clear peak between 0.5 and 5 eV, but rises to 47 μm² per μm³ by 5 eV. The sphere's plasmon needs ε₁ near −3.5 and a small ε₂.", "From 2.84 eV to 3.51 eV, ε₁ is negative for one polarisation and positive for another, and that is the widest of several such stretches. But to count as hyperbolic it has to be larger in size than ε₂ in both, and no such range is 0.05 eV wide. Within that stretch it comes nearest at 2.96 eV, where ε is 3.5 + 17i along a, −2.0 + 19i along b and 0.61 + 17i along c."]}, "run_times": {"this_property": ["r²SCAN single point with independent-particle optics (11 atoms, 432 k-points, 143 bands, k·p interpolation between the k-points): 2.1 min on 4 vCPUs (AMD EPYC)."]}}